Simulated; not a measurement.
{"formula": "Ca8Pd2Ag", "space_group": "Cm", "property": "orbital make-up of the electronic states", "method": {"name": "r²SCAN, with Löwdin's projections of the states", "program": "our DFT code", "known_error": "In our tests on 61 crystals, our DFT code and VASP agreed within 0.05 eV on a centre and 1 point on a share nine times in ten, but another choice of orbitals often changes a share by 10 to 60% of itself, and typically moves a centre by 0.1 eV, or by 0.3 for an early metal's d and 0.7 for a metal's p."}, "notes": ["Our DFT code projects the states on free atoms' orbitals, made orthogonal by Löwdin's method, and our own script averages over energy, so counts and shares are approximate.", "A shell's centre is the mean energy of the middle 80% of its filled states, over all its element's atoms, and its marks are the means around their 10% and 90% points. Its count includes its share of the bonds, so a formally empty shell has one too.", "Energies are from the Fermi level, and states are counted down to −12 eV. A shell may have gaps between its marks, so its centre is a mean and needn't be a level. Weight in a distant band can pull a mark far out, and the centre too.", "Densities of states are of both spins, and are converged to about 5%, except beside narrow peaks and in dips. Those at the Fermi level are averaged over about 0.1 eV, so beside a steep edge they take in its tail.", "The empty d shell of Ca is projected on for the shares, and not for the counts.", "The d shell of Ca is wide enough to take in part of the neighbours' states, so its weight at the Fermi level can be too high."], "caution": "Some of these results are doubtful; see the notes after them.", "structure": {"cell": {"a": 8.94, "b": 13.245, "c": 6.136, "beta": 105.91}, "sites": [["Ca", "2a", 0, 0, 0], ["Ca", "2a", 0.2589, 0, 0.6082], ["Ca", "4b", 0.1257, 0.2712, 0.7991], ["Ca", "4b", 0.3304, 0.3673, 0.3882], ["Ca", "4b", 0.4251, 0.1336, 0.2032], ["Pd", "4b", 0.1305, 0.1867, 0.3067], ["Ag", "2a", 0.6279, 0, 0.9489]], "relaxed_in": "r²SCAN", "starting_structure": "a calculated one from the Alexandria database"}, "values": {"filled_shells": {"Pd 4d": {"electrons_per_atom": 9.7, "centre_eV": -3.05, "lower_mark_eV": -3.3, "upper_mark_eV": -2.8}, "Ag 4d": {"electrons_per_atom": 9.9, "centre_eV": -4.96, "lower_mark_eV": -5.1, "upper_mark_eV": -4.9}}, "states_at_the_fermi_level_per_eV_per_atom": 0.68, "mean_states_per_eV_per_atom_in_ranges_from_the_fermi_level": {"−1.5 to 0 eV": 0.51, "−0.3 to 0 eV": 0.51, "0 to 0.3 eV": 0.74, "0 to 1.5 eV": 1.05}, "shares_at_the_fermi_level_percent": {"Ca 3d": 57, "Pd 4d": 2, "the rest": 40}, "states_at_the_fermi_level_per_eV_per_atom_of_its_element": {"Ca 3d": 0.54, "Pd 4d": 0.077, "Ag 4d": 0.025}}, "ground_state": {"method": "r²SCAN", "program": "our DFT code", "energy_above_hull_meV_per_atom": 71, "magnetic_order": "none"}, "notes_on_the_results": {"notes": ["Within 1.5 eV of the Fermi level the density of states, per eV and atom and averaged over about 0.1 eV, is highest (1.48) at +1.40 eV. Within 1.5 eV of the Fermi level it is lowest (0.39) at −1.00 eV.", "The rest of the states lies in shells that aren't named, such as most elements' outer s, or in no orbital, as between the atoms. At the Fermi level it is so large that the named shells are a poor description. Most metals' empty p shells aren't projected on, so their neighbours' counts and shares take in part of that weight."]}, "run_times": {"this_property": ["Our DFT code, r²SCAN single point with density of states, 2 runs (11 atoms, 150 k-points, 891-point k-mesh for the density of states): 2.0 to 2.1 min each on 16 vCPUs (Intel Xeon).", "Of these, the runs added for the analysis of the shells (methods run: r²SCAN) used 33 vCPU-minutes.", "Of these, the runs added for the analysis of the Fermi level (methods run: r²SCAN) used 32 vCPU-minutes.", "A calculation may also rest on runs that weren't added for it."]}}